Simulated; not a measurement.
{"formula": "CuScHfS4", "space_group": "Imma", "property": "point defect", "of": {"defect": "F on S's site", "site": ["S", "8i", 0.2442, 0.25, 0.0066]}, "method": {"name": "HSE06 supercell at one k-point, with the atoms held where r²SCAN left them after a search in PBEsol, and corrected for its size", "program": "VASP 6.6.1, with our DFT code for the band gap and the permittivities, and pydefect 0.10.1 for the correction"}, "notes": ["Only the nearest neighbours are listed, so longer bonds may be left out.", "A shallow level's depth isn't the hybrid's own, since the model takes its mass and permittivity from the study in r²SCAN.", "The remaining notes are on the crystal's structure and ground state.", "r²SCAN puts Cu's and Ag's filled d levels too high, so such a compound's gap is typically 0.6 to 1.1 eV too narrow, and can close."], "caution": "Some of these results are doubtful; see the notes after them.", "values": {"host_band_gap_eV": 0.9, "stable_charges": [1, 0], "further_charges_may_be_stable": true, "transition_levels": [{"charges": "+1/0", "above_valence_band_eV": 0.9, "below_conduction_band_eV": 0.0, "kind": "shallow donor"}]}, "structure": {"cell": {"a": 7.343, "b": 7.343, "c": 10.401}, "sites": [["Cu", "4e", 0, 0.25, 0.6202], ["Sc", "4a", 0, 0, 0], ["Hf", "4c", 0.25, 0.25, 0.25], ["S", "8h", 0, 0.0076, 0.2493], ["S", "8i", 0.2442, 0.25, 0.0066]], "relaxed_in": "r²SCAN", "starting_structure": "a calculated one from the Alexandria database"}, "ground_state": {"method": "r²SCAN", "program": "our DFT code", "energy_above_hull_meV_per_atom": 0, "magnetic_order": "none"}, "notes_on_the_results": {"notes": ["Charges from +1 to −1 were calculated, in a supercell of 56 atoms whose images lie 10.4 Å apart. There, at one mean-value k-point, away from Γ, VASP relaxed eleven defect structures with PBEsol, and then, with r²SCAN, the best at each charge that the defect held. A relaxation stops, often at its first step in the second functional, once it is predicted to gain under 4 meV more in the first or 8 meV in the second, and that gain is counted. One that runs out of steps may have up to 50 meV left. The size correction (after Kumagai and Oba) uses a static permittivity of 18 to 27 by axis, from our DFT code's perturbation theory with r²SCAN. That functional gives this crystal a direct gap of only 0.18 eV, so the permittivity is a rough one, from a coarse k-mesh that avoids the points of high symmetry. Of two sites it is on the one that is lowest at a charge of +1, by 0.22 eV in PBEsol. Its other charges were started only there, and on another site its levels may differ.", "VASP then ran HSE06 on two of the defect's structures and on the perfect cell, with the atoms held. Those are the states that were stable in r²SCAN or might become so, and the hybrid hasn't tested any other charge. The valence-band top is the perfect cell's highest level, moved by r²SCAN's step from its k-point to the true top, and the gap of 0.9 eV is HSE06's by our DFT code. These values leave out spin–orbit coupling, which hardly changes the ground state's gap.", "As the Fermi level rises through the gap, the defect's charge goes from +1 to 0. (+1/0) is shallow: no deeper state of its electron was found, and a hydrogen-like model with a calculated band mass of 0.22 free-electron masses binds it by under 0.01 eV. No negative state was found to be stable in the gap.", "Counting from the valence-band top, the study from r²SCAN's energies, in the same gap, has (+1/0) shallow, under 0.01 eV from the conduction-band bottom by a hydrogen-like model.", "At a charge of +1, it has 1 Hf at 2.22 Å and 2 Sc at 2.29 Å, where S had 1 Cu at 2.29 Å, 1 Hf at 2.53 Å and 2 Sc at 2.57 Å (of which 1 Cu is now 3.60 Å away), and lies 0.6 Å off the site.", "In HSE06 some of the charge is in a band at a charge of 0, so that state is left out.", "At a charge of −1 the extra electrons spread widely from each of the search's usual starting structures that settled in PBEsol, whose conduction band lies too low. So four distorted starting structures were relaxed again at a k-point where that band lies 0.60 eV higher. None gave a settled structure with those electrons localised in the gap. A DX centre isn't ruled out.", "These further numbers aren't settled. A state at a charge of 0 isn't counted, since some of the charge is in a band. If it is counted, then by HSE06's own states, at +1 and 0, (+1/0) lies 0.45 eV inside the conduction band. The energy of so spread an electron depends on the cell. At its one k-point, the perfect crystal's lowest empty level lies 0.59 eV above the conduction-band bottom, and the electron gains up to 0.12 eV by exchange with itself."], "on_the_method": {"known_error": "Twenty donors' levels were 0.13 eV from measured ones on average, but the eight deeper than 0.1 eV were 0.3 off and the worst 1.2."}}, "run_times": {"this_property": ["Our DFT code, r²SCAN single point (14 atoms, 3×3×3 k-mesh): 8 s on 4 vCPUs (Intel Xeon).", "Our DFT code, HSE06 single point, 2 runs (14 atoms, 4×4×4 k-mesh): 56 to 70 s each on 16 vCPUs (Intel Xeon).", "Our DFT code, HSE06 single point with band energies (14 atoms, 4×4×4 k-mesh, bands at 4 k-points): 2.4 min on 16 vCPUs (Intel Xeon).", "Our DFT code, r²SCAN single point with band energies (14 atoms, 4×4×4 k-mesh, bands at 4 k-points): 14 s on 4 vCPUs (Intel Xeon).", "Our DFT code, r²SCAN DFPT permittivity and Born charges with their ground state (14 atoms, 3×3×3 k-mesh): 2.5 min on 16 vCPUs (Intel Xeon).", "Our DFT code, r²SCAN DFPT Γ-point phonons with their ground state (14 atoms, 3×3×3 k-mesh): 11 min on 16 vCPUs (Intel Xeon).", "pydefect, finite-size charge corrections, 11 runs: 1 to 3 s each on 4 vCPUs (AMD EPYC), summing to 21 s.", "Its runs, timed or not, include those on the perfect crystal, and the semilocal search for the defect's structures."]}}